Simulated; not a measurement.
{"formula": "HfZrPt", "space_group": "Pnma", "property": "optical response and colour of a metal", "method": {"name": "r²SCAN", "program": "dft", "known_error": "In our tests on 21 metals, its reflectance near 633 nm missed the measured one by 4 percentage points in the median, but by 19 to 28 in copper, TiN and AuAl₂, and in an earlier test by 38 in VN."}, "notes": ["The spectrum is that of independent particles, without local fields or spin–orbit coupling. The free electrons' damping isn't calculated, but taken as 0.1 eV. The transitions between bands are smeared by 0.1 eV, and their lifetimes, which would smooth peaks and dips, are left out.", "A reflectance is a flat surface's at normal incidence, and the colour is that of its mirror reflection in daylight. They and ε are means over polarisations. The film is free-standing and has that mean ε, and the sunlight is AM1.5G. The sphere is far smaller than the wavelength, and a value for a range is a mean over photon energy.", "The lowest plasmon is taken as the first energy at which ε₁ rises through zero with an ε₂ under 2, or under 5 if that zero is sharp. The strongest peak of energy loss can lie far higher. Over 8 eV ε₁ often grazes zero, so the plasmon can be many eV wide, and another zero could have counted. Its energy hasn't been tested against measurement."], "caution": "The crystal's structure or ground state is in some doubt; see the notes after the results.", "values": {"unscreened_plasma_energy_of_free_electrons_eV": 2.1, "least_unscreened_plasma_energy_over_polarisations_eV": 1.56, "polarisation_of_plasmon_and_onset": "along a", "lowest_plasmon_eV": 14.92, "interband_onset_eV": null, "reflectance_percent": {"450 nm": 43, "550 nm": 48, "633 nm": 50, "650 nm": 49}, "permittivity_at_633_nm": {"ε1": 4.7, "ε2": 20}, "interband_ε2": {"0.5 eV": 46, "0.75 eV": 39, "1 eV": 33, "1.25 eV": 30, "1.5 eV": 23, "2 eV": 20, "3 eV": 13, "5 eV": 13}, "colour_CIELAB": {"L*": 75, "a*": 1, "b*": 6, "C*": 6}, "sunlight_absorbed_by_an_opaque_piece_percent": 48, "daylight_through_a_10_nm_film_percent": 27, "width_of_hyperbolic_range_eV": 0.0, "absorption_of_a_small_sphere_in_water_um2_per_um3": {"400 to 700 nm": 14, "700 to 1350 nm": 5.1}, "mean_interband_ε2_from_800_to_2500_nm": 34}, "structure": {"cell": {"a": 6.734, "b": 4.528, "c": 8.097}, "sites": [["Hf", "4c", 0.1553, 0.25, 0.0821], ["Zr", "4c", 0.0122, 0.25, 0.6779], ["Pt", "4c", 0.2576, 0.25, 0.4086]], "relaxed_in": "r²SCAN", "starting_structure": "a guess, made by putting other elements into another crystal's structure, and relaxing or resizing it with learned potentials"}, "ground_state": {"method": "r²SCAN", "program": "dft", "energy_above_hull_meV_per_atom": 0, "magnetic_order": "none"}, "notes_on_the_results": {"notes": ["The free electrons' plasma energy is 2.10 eV (2.7 along a, 1.9 along b and 1.6 along c). The plasmon is given for light polarised along a, where the crystal conducts best. That polarisation's ε₁ first rises through zero at 0.91 eV, but with an ε₂ of 34 that is too damped to count as a plasmon. The lowest zero that is sharp, or has little loss, is the plasmon at 14.92 eV.", "Up to 8 eV, the mean ε₂ of the transitions between bands has a local peak of 14 at 4.7 eV. For light polarised along a, the ε₂ of the transitions between bands is already over 1 at 0.3 eV, the lowest energy that is looked at, so no onset is given. A clear window, in which it stays under 1 just above the plasmon, is looked for only where the plasmon lies under 5 eV.", "At 633 nm, depending on the polarisation, it reflects 49% along a, 47% along b and 54% along c, a contrast of 7 points.", "The absorption of a small sphere of it in water has no strong, clear peak between 0.5 and 5 eV, but rises to 41 μm² per μm³ by 5 eV. The sphere's plasmon needs ε₁ near −3.5 and a small ε₂.", "From 0.3 eV, the lowest energy that is looked at, to 0.91 eV, ε₁ is negative for one polarisation and positive for another, and that is the widest of several such stretches. But to count as hyperbolic it has to be larger in size than ε₂ in both, and no such range is 0.05 eV wide. Within that stretch it comes nearest at 0.32 eV, where ε is −46 + 131i along a, 8.2 + 48i along b and 21 + 48i along c.", "The remaining notes are on the crystal's structure and ground state.", "Learned potentials relaxed some other structures of this formula and put them higher, and DFT didn't calculate them, so one may still be lower."]}, "run_times": {"this_property": ["r²SCAN single point with independent-particle optics (12 atoms, 240 k-points, 120-point k-mesh for the optics, 245 bands, k·p interpolation between the k-points): 3.2 min on 4 vCPUs (AMD EPYC)."]}}